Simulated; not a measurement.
{"material": "amorphous Si₂₀Sb₆Se₇₄", "family": "infrared chalcogenide glasses", "design": {"base": "Se", "second": "Sb", "second_percent": 6, "third": "Si", "third_percent": 20, "fourth": null, "fourth_percent": 0}, "nominal_atomic_percent": {"Sb": 6.0, "Se": 74.0, "Si": 20.0}, "method": "One cell of this glass, which learned potentials quenched from the melt and DFT then relaxed. One cell's values scatter about the glass's. The melts were cooled under a load, which was chosen to bring six trial glasses near their measured densities. So fast a quench leaves more disorder than a real glass has, and the composition may really crystallise or unmix. VASP then calculated the cells in r²SCAN+rVV10 at one k-point, without spin. A cell counts as relaxed if no force is over 0.15 eV/Å. A learned potential proposes how the ions follow a strain or a field, and directions in which it slides are pinned. That can leave one cell's modulus a fifth too high. The moduli are Voigt's averages, an upper bound. Neighbours are counted within 0.4 Å of the sum of their covalent radii but not across four-membered rings, and their means are over the atoms. The mean bond length averages each kind of bond's median. The formation energy is from the elements' crystals and molecules, whose runs had their own cutoff and k-meshes, with no correction. The electrons' responses are plain r²SCAN's. The spectrum is of independent electrons on a finer mesh, with the empty bands raised by HSE06's shift. Tauc's line is fitted where α is 100,000 to 400,000 per cm. The index is at 1550 nm, from that spectrum alone. The index leaves out the defects' absorption, below the Tauc gap or under 0.25 eV in r²SCAN. A nearly gapless cell's index can be a fifth from the others'.", "check_against_measurements": {"summary": "Against measurements on chalcogenide films and glasses, this method's mean error, and its root-mean-square error in a change, were: density 3% low and 4% (32 cases, and 1 with no value); Young's modulus 14% low and 20% (32 cases); index 7% high and 11% (18 cases); dielectric constant κ 4% high and 24% (8 cases, and 2 with no value); Tauc gap 22% low and 29% (27 cases). Over amorphous materials of all sorts, they were 1% high and 2% for 50 bond lengths, and 1% high and 13% for 53 coordination numbers. Between like materials the Tauc gap did no better than predicting no change. There were too few cases to judge dielectric constant κ. No formation energy or thermal conductivity was compared.", "properties": {"density": {"bar": "met", "least_change_taken_as_resolved": "10%"}, "Young's modulus": {"bar": "missed, with an error in a change of 20%, against a bar of 13% and 44% for predicting no change", "least_change_taken_as_resolved": "22%"}, "refractive index": {"bar": "missed, with an error in a change of 11%, against a bar of 3.5% and 22% for predicting no change", "least_change_taken_as_resolved": "13%"}, "mean bond length": {"bar": "missed, with an error in a change of 2.7% among films, against a bar of 2% and 22% for predicting no change", "least_change_taken_as_resolved": "4%"}, "mean coordination number": {"bar": "missed, with an error in a change of 13% (15% among films), against a bar of 10% and 69% for predicting no change", "least_change_taken_as_resolved": "17%"}}, "failed": {"Tauc gap, between like materials": "an error in a change of 29%, against a bar of 9% and 24% for predicting no change"}}, "atoms_in_the_cell": {"Sb": 6, "Se": 74, "Si": 20}, "density_g_per_cm3": 3.741, "youngs_modulus_gpa": 10.248, "mean_coordination": 2.46, "mean_bond_length_angstrom": 2.353, "formation_energy_ev_per_atom": -0.255, "refractive_index": 2.307, "tauc_gap_ev": 1.897, "bulk_modulus_gpa": 9.785, "shear_modulus_gpa": 3.866, "electronic_dielectric_constant": 5.244, "hse06_gap_between_levels_at_gamma_ev": 0.852, "failures": [], "structure_from_the_learned_potential": {"cubic_cell_side_angstrom": 14.596, "positions_angstrom": {"Sb": [[14.044, 4.834, 9.929], [1.605, 1.136, 10.991], [1.757, 2.963, 7.65], [9.494, 12.025, 5.82], [0.656, 1.087, 0.12], [8.169, 5.409, 8.006]], "Se": [[2.398, 7.019, 2.839], [2.233, 4.273, 9.769], [5.209, 2.0, 10.586], [7.248, 7.731, 10.52], [13.767, 3.269, 7.909], [8.446, 2.325, 9.042], [12.241, 6.868, 12.674], [11.0, 12.637, 7.905], [3.763, 13.213, 5.782], [10.626, 1.458, 2.258], [2.259, 3.554, 14.313], [5.619, 5.104, 8.584], [12.854, 7.613, 8.0], [10.238, 2.308, 12.924], [0.149, 13.567, 11.506], [8.497, 4.461, 5.608], [2.45, 9.997, 5.171], [10.371, 3.227, 6.232], [4.653, 12.238, 2.132], [11.84, 5.841, 1.6], [8.477, 2.39, 2.807], [8.637, 4.272, 1.389], [0.934, 7.978, 14.262], [6.872, 14.098, 4.509], [2.102, 3.324, 3.727], [0.231, 8.848, 8.268], [6.374, 2.375, 13.668], [11.763, 0.755, 10.182], [13.816, 3.214, 12.003], [7.959, 10.604, 8.669], [0.103, 12.873, 4.673], [6.493, 4.29, 0.411], [12.113, 9.485, 0.435], [5.595, 3.56, 3.946], [10.738, 9.747, 5.752], [6.132, 10.407, 5.108], [11.187, 4.57, 9.991], [4.57, 9.076, 8.23], [6.477, 13.75, 8.369], [2.182, 0.16, 2.059], [9.398, 10.261, 12.11], [0.457, 4.671, 0.617], [8.805, 10.069, 2.557], [8.358, 13.991, 11.315], [13.737, 2.818, 1.282], [7.859, 14.24, 0.9], [6.805, 7.222, 2.959], [1.468, 6.36, 6.14], [9.385, 1.297, 7.094], [11.135, 13.206, 13.299], [5.323, 2.069, 6.823], [1.921, 0.502, 8.501], [2.531, 11.528, 9.678], [6.107, 4.197, 10.691], [3.93, 3.6, 2.226], [7.516, 7.574, 6.649], [3.05, 8.192, 11.348], [11.367, 8.916, 9.293], [8.977, 7.319, 14.547], [2.596, 11.269, 13.467], [13.898, 8.881, 4.221], [4.924, 9.918, 1.689], [14.158, 9.968, 11.715], [5.675, 10.949, 11.639], [13.969, 10.973, 7.651], [3.631, 14.308, 12.028], [11.027, 12.756, 3.853], [5.765, 0.611, 0.478], [13.361, 14.052, 1.224], [4.819, 5.39, 5.237], [10.717, 7.035, 3.304], [0.906, 11.102, 1.801], [11.219, 0.468, 4.262], [7.619, 12.122, 14.498]], "Si": [[2.187, 12.62, 11.678], [5.585, 14.453, 6.376], [11.258, 7.408, 0.03], [6.366, 1.391, 8.726], [0.62, 10.757, 4.024], [8.861, 7.817, 2.176], [1.603, 9.401, 12.616], [6.656, 9.498, 3.084], [4.066, 9.955, 10.282], [11.728, 10.508, 7.658], [0.494, 13.264, 2.427], [13.508, 8.63, 13.426], [9.074, 12.426, 12.795], [7.566, 9.977, 10.82], [10.392, 0.279, 11.909], [11.717, 2.813, 11.236], [5.324, 12.41, 4.316], [1.388, 8.061, 4.608], [2.669, 5.413, 4.436], [6.796, 8.657, 8.465]]}}, "structure_relaxed_by_dft": {"cubic_cell_side_angstrom": 14.687, "positions_angstrom": {"Sb": [[14.32, 4.866, 10.261], [0.978, 1.053, 10.66], [2.093, 3.059, 7.987], [9.531, 12.237, 6.086], [0.367, 0.731, 0.03], [8.31, 5.55, 7.875]], "Se": [[2.329, 7.013, 3.049], [2.336, 3.922, 10.398], [5.369, 1.917, 10.232], [7.207, 7.862, 10.609], [14.168, 3.294, 8.213], [8.705, 2.365, 8.788], [12.441, 6.809, 12.931], [11.041, 12.712, 8.205], [3.864, 13.381, 5.587], [10.456, 1.155, 2.101], [2.504, 3.336, 0.26], [5.832, 5.217, 8.688], [12.884, 7.66, 8.102], [10.188, 2.412, 12.885], [14.512, 13.404, 11.356], [8.495, 4.603, 5.452], [2.447, 9.97, 5.411], [10.481, 3.509, 5.961], [4.734, 12.252, 1.964], [11.89, 5.849, 1.833], [8.456, 2.303, 2.768], [8.606, 4.205, 1.364], [1.11, 8.025, 14.363], [6.994, 14.106, 4.235], [1.902, 3.339, 4.086], [0.187, 8.876, 8.358], [6.125, 2.526, 13.543], [11.902, 0.915, 10.221], [13.829, 3.332, 12.381], [8.014, 10.693, 8.748], [0.144, 12.895, 4.67], [6.439, 4.261, 0.399], [12.349, 9.442, 0.581], [5.271, 4.462, 3.224], [10.773, 9.951, 5.887], [6.118, 10.491, 5.043], [11.469, 4.694, 10.047], [4.564, 9.31, 8.313], [6.69, 13.877, 8.101], [2.079, 14.672, 1.862], [9.429, 10.411, 12.197], [0.709, 4.227, 1.234], [8.887, 10.19, 2.568], [8.427, 14.13, 11.227], [13.721, 2.573, 1.404], [7.715, 14.52, 0.721], [6.916, 7.319, 2.971], [1.295, 6.333, 6.346], [9.725, 1.455, 6.824], [11.17, 13.423, 13.27], [5.591, 2.088, 6.451], [2.162, 0.501, 8.372], [2.595, 11.796, 9.762], [6.356, 4.03, 10.637], [3.786, 2.567, 2.975], [7.367, 7.691, 6.681], [3.133, 8.433, 11.463], [11.418, 8.951, 9.424], [9.163, 7.373, 0.008], [2.484, 11.53, 13.553], [13.952, 8.947, 4.389], [5.051, 9.942, 1.568], [14.23, 9.937, 11.872], [5.74, 11.184, 11.698], [14.031, 11.017, 7.773], [2.989, 0.131, 12.157], [11.223, 12.903, 4.218], [5.581, 0.665, 0.17], [13.437, 13.635, 1.106], [4.747, 5.239, 5.392], [10.82, 7.259, 3.402], [1.129, 10.947, 1.95], [11.417, 0.547, 4.148], [7.68, 12.342, 14.513]], "Si": [[1.968, 12.831, 11.736], [5.765, 14.545, 6.118], [11.447, 7.384, 0.184], [6.63, 1.448, 8.4], [0.689, 10.749, 4.172], [8.985, 7.938, 2.204], [1.637, 9.552, 12.748], [6.73, 9.591, 3.045], [4.106, 10.21, 10.374], [11.778, 10.603, 7.838], [0.525, 13.089, 2.409], [13.706, 8.598, 13.618], [9.113, 12.613, 12.779], [7.592, 10.104, 10.909], [10.427, 0.386, 11.862], [11.825, 2.939, 11.357], [5.393, 12.466, 4.144], [1.305, 8.082, 4.847], [2.62, 5.503, 4.695], [6.774, 8.791, 8.545]]}}, "run_times": ["melt and quench on a learned NEP in LAMMPS, and an anneal on PET-MAD-S 1.6, 6 runs (100 atoms): 920 to 1,137 s each on 4 vCPUs (AMD EPYC).", "r²SCAN+rVV10 relaxation in VASP, 6 runs (100 atoms): 755 to 2,457 s each on 16 vCPUs (AMD EPYC, Intel Xeon).", "r²SCAN response to a field in VASP (100 atoms): 3,266 s on 16 vCPUs (AMD EPYC).", "r²SCAN+rVV10 force constants in VASP (100 atoms): 972 s on 16 vCPUs (AMD EPYC).", "r²SCAN+rVV10 elastic constants in VASP, 6 runs (100 atoms): 810 to 1,800 s each on 16 vCPUs (AMD EPYC).", "HSE06 levels in VASP, 4 runs (100 atoms): 186 to 1,752 s each on 16 vCPUs (AMD EPYC).", "r²SCAN optical spectrum in VASP, 4 runs (100 atoms): 721 to 1,063 s each on 16 vCPUs (AMD EPYC).", "r²SCAN response to a field in VASP, with no result, 3 runs: 75 to 201 s each on 16 vCPUs (AMD EPYC)."]}